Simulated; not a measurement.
{"formula": "CuIr5S8", "space_group": "F-43m", "property": "optical response and colour of a metal", "method": {"name": "r²SCAN", "program": "dft", "known_error": "In our tests on 21 metals, its reflectance near 633 nm missed the measured one by 4 percentage points in the median, but by 19 to 28 in copper, TiN and AuAl₂, and in an earlier test by 38 in VN."}, "notes": ["The spectrum is that of independent particles, without local fields or spin–orbit coupling. The free electrons' damping isn't calculated, but taken as 0.1 eV. The transitions between bands are smeared by 0.1 eV, and their lifetimes, which would smooth peaks and dips, are left out.", "A reflectance is a flat surface's at normal incidence, and the colour is that of its mirror reflection in daylight. They and ε are means over polarisations. The film is free-standing and has that mean ε, and the sunlight is AM1.5G. The sphere is far smaller than the wavelength, and a value for a range is a mean over photon energy.", "These are the figures of the magnetic order that is given, and can change much with that order. The plasma energy and colour can be far off if the moments are false.", "The lowest plasmon is taken as the first energy at which ε₁ rises through zero with an ε₂ under 2, or under 5 if that zero is sharp. The strongest peak of energy loss can lie far higher. Over 8 eV ε₁ often grazes zero, so the plasmon can be many eV wide, and another zero could have counted. Its energy hasn't been tested against measurement.", "The remaining notes are on the crystal's structure and ground state.", "The magnetic orders were compared without spin–orbit coupling, which is strong on Ir, and can change which is lowest.", "r²SCAN can give a metal moments that are too large, or that the real one lacks, and can choose the wrong order."], "caution": "The crystal's structure or ground state is in some doubt; see the notes after the results.", "values": {"unscreened_plasma_energy_of_free_electrons_eV": 1.23, "lowest_plasmon_eV": 22.4, "interband_onset_eV": null, "reflectance_percent": {"450 nm": 40, "550 nm": 33, "633 nm": 35, "650 nm": 35}, "permittivity_at_633_nm": {"ε1": 8.1, "ε2": 9.2}, "interband_ε2": {"0.5 eV": 22, "0.75 eV": 40, "1 eV": 21, "1.25 eV": 12, "1.5 eV": 7.0, "2 eV": 9.0, "3 eV": 15, "5 eV": 8.4}, "colour_CIELAB": {"L*": 65, "a*": 3, "b*": -7, "C*": 8}, "sunlight_absorbed_by_an_opaque_piece_percent": 59, "daylight_through_a_10_nm_film_percent": 43, "absorption_of_a_small_sphere_in_water_um2_per_um3": {"400 to 700 nm": 9.9, "700 to 1350 nm": 8.0}, "mean_interband_ε2_from_800_to_2500_nm": 22}, "structure": {"cell": {"a": 9.861}, "sites": [["Cu", "4a", 0, 0, 0], ["Ir", "4c", 0.25, 0.25, 0.25], ["Ir", "16e", 0.6262, 0.6262, 0.6262], ["S", "16e", 0.3852, 0.3852, 0.3852], ["S", "16e", 0.8653, 0.8653, 0.8653]], "relaxed_in": "r²SCAN", "starting_structure": "a calculated one from the Alexandria database"}, "ground_state": {"method": "r²SCAN", "program": "dft", "energy_above_hull_meV_per_atom": 77, "magnetic_order": "ferromagnetic"}, "notes_on_the_results": {"notes": ["The mean ε₁ first rises through zero at 1.22 eV, but with an ε₂ of 13 that is too damped to count as a plasmon. The lowest zero that is sharp, or has little loss, is the plasmon at 22.40 eV.", "Up to 8 eV, the mean ε₂ of the transitions between bands has local peaks of 42 at 0.7 eV, 15 at 3.0 eV and 9.0 at 7.0 eV. It is already over 1 at 0.3 eV, the lowest energy that is looked at, so no onset is given. A clear window, in which it stays under 1 just above the plasmon, is looked for only where the plasmon lies under 5 eV.", "Between 0.5 and 5 eV, a small sphere of it in water absorbs with its most prominent peak at 3.61 eV, where its cross-section for each volume is 33 μm² per μm³ and ε is 2.1 + 8.0i. The sphere's plasmon needs ε₁ near −3.5 and a small ε₂.", "The remaining notes are on the crystal's structure and ground state.", "The Ir ions lie on a symmetry axis and, by a rough count from the net moment, may have their d level partly filled. Uniform strains that split it led to no clearly lower state, but no run started from a Jahn–Teller distortion that alternates from ion to ion. So r²SCAN could have missed a gap that needs such a distortion, or an order of the orbitals or charges."]}, "run_times": {"this_property": ["r²SCAN single point with independent-particle optics (14 atoms, 8×8×8 k-mesh, 174 bands, k·p interpolation between the k-points, spin-polarised): 70 s on 16 vCPUs (Intel Xeon)."]}}